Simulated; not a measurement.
{"material": "AlN with Mg on 8.33% of the cation sites and Ti on 8.33% of the cation sites, as a (0001) film at -2% biaxial strain", "series": ["AlN with 4 Mg on cation sites and 4 Ti on cation sites, in a cell of 48 formula units, as a film: the strain changes", "AlN with 4 X on cation sites and 4 Ti on cation sites, in a cell of 48 formula units, as a film at -2% strain: the element X changes", "AlN with 4 Mg on cation sites and 4 X on cation sites, in a cell of 48 formula units, as a film at -2% strain: the element X changes", "AlN with n Mg on cation sites and n Ti on cation sites, in a cell of 48 formula units, as a film at -2% strain: the number n changes"], "method": "Plane-wave PAW DFT in our DFT code, with static nuclei, in a neutral periodic cell of 48 formula units, Al40Mg4Ti4N48. Structures were searched with the learned potential PET-MAD, which also proposed the steps, and relaxed on r²SCAN+rVV10's forces at the k-point (¼, ¼, ¼). Values in r²SCAN, PBEsol and LDA are each relaxed again in that functional, on its own lattice, and HSE06's are single points on the r²SCAN+rVV10 structures. Energies, gaps and charges are taken on four k-points that include Γ, after a search for lower electronic states, which also tries spin in the main method, and in the others if the gap is narrow. A gap is between the last filled and the first empty level there, a defect's included. The smooth cutoff is centred at 570 eV, or 510 eV in HSE06. The film is a bulk cell with no surfaces, whose plane is held at this strain from the same composition's stress-free wurtzite phase (positive is tensile). Its height is free. The cations are in one fixed quasi-random arrangement. Coordinations are Hoppe's effective ones, with their weighted bond lengths. The dopants' and vacancies' sites aren't searched again in the reversed state, so it can differ in energy. Uniform reversal is a climbing elastic band on which the columns of atoms along c are held in step. The atoms are otherwise free. A barrier is its top over the starting state. That top wasn't tested for a second unstable direction, so a lower way may lie beside it. The polarisation is half the charge that a reversal moves along c, by Berry phases. Those phases, and the images' and the reversed state's energies, are at (¼, ¼, ¼). The steepest slope is the field along c at which the band's own path would run downhill throughout. Nothing is relaxed in a field, so it only estimates the intrinsic coercive field. Real films switch by nuclei and moving walls, at lower fields. The free path holds no atoms, and its barrier depends on the cell's size. It was searched with PET-MAD, on which its way between the saddles rests. The other methods have only the saddle that is highest in the main one.", "known_errors": ["The checks against measurements give mean differences, for r²SCAN+rVV10 unless another method is named. Our marks were set beforehand. A value's is in brackets, and changes between compositions or stresses have to be within 50% of their size, with 80% going the right way.", "The polarisation, against the remanent one of AlScN, AlBN, AlYN, AlGdN, GaScN and ZnMgO films: 7% off on 15 values (mark 10%); the changes are 37% off; 6 of 6 go the right way. This met our marks.", "The steepest slope of a uniform reversal's energy against its polarisation, in stress-free cells, against alloy films' coercive fields: 4.0 times as large on 9 values (mark 50%). This missed our marks. In clamped AlScN it's 6 times. Films switch by nuclei and moving walls.", "That slope's relative changes, against those of coercive fields: the changes are 39% off; 12 of 14 go the right way. This met our marks.", "Barriers have no measured values. Other dopants weren't checked, nor the effects of vacancies.", "VASP's r²SCAN+rVV10 differs by 1% on 6 barriers (of 228 meV per formula unit on average).", "In undoped crystals, on 24 barriers (of 409 meV per formula unit on average), the differences from the RPA are 3% for r²SCAN+rVV10, 4% for r²SCAN, 8% for PBEsol, 4% for LDA and 2% for HSE06.", "The free path is searched twice, the second time harder, and the lower sound one is kept. ", "Our DFT code warns that the Berry phases' mesh is coarse, but 2×2×4 k-points changed 7 polarisations by 0.2% at most.", "Another quasi-random arrangement of the dopants changed 12 uniform barriers by 4% on average, and 19 meV per formula unit at most."], "starting_state": {"r²SCAN+rVV10": {"a_A": 3.084, "c_A": 5.049, "c_over_a": 1.637, "mean_u": 0.3783, "least_and_most_buckling_of_a_column_A": [0.49, 0.67], "volume_per_cation_site_A3": 20.79, "by_element": {"Al": {"coordination": 4.0, "bond_A": 1.873, "bader_charge_e": 2.5}, "Mg": {"coordination": 4.0, "bond_A": 2.018, "bader_charge_e": 1.69}, "Ti": {"coordination": 4.0, "bond_A": 1.907, "bader_charge_e": 2.04}, "N": {"coordination": 3.9, "bond_A": 1.884, "bader_charge_e": -2.4}}, "mean_stress_in_the_plane_GPa": -9.2}, "gap_eV": {"r²SCAN+rVV10": 2.35, "HSE06": 3.28}}, "uniform_reversal": {"by the layered hexagonal structure": {"motion": "Each buckled layer flattens, and buckles the other way.", "barrier_meV_per_formula_unit": {"r²SCAN+rVV10": 477.8, "r²SCAN": 481.3, "PBEsol": 438.1, "LDA": 446.1, "HSE06": 472.5}, "polarisation_uC_per_cm2": {"r²SCAN+rVV10": 139.4, "r²SCAN": 139.1, "PBEsol": 138.5, "LDA": 140.7}, "steepest_slope_as_a_field_there_and_back_MV_per_cm": {"r²SCAN+rVV10": [39.4, 38.0], "r²SCAN": [39.2, 38.0], "PBEsol": [36.4, 35.1], "LDA": [38.2, 36.6]}, "reversed_state's_energy_meV_per_formula_unit": {"r²SCAN+rVV10": 5.9, "r²SCAN": 5.8, "PBEsol": 5.5, "LDA": 5.6}, "r²SCAN+rVV10": {"anions'_mean_travel_against_the_cations_A": 1.229, "effective_charge_of_an_anion_over_that_travel_e": -2.94, "images": {"charge_switched_uC_per_cm2": [0.0, 7.7, 20.6, 41.0, 69.6, 103.1, 138.7, 175.2, 210.5, 240.3, 260.4, 271.8, 278.8], "energy_meV_per_formula_unit": [0.0, 22.9, 86.5, 189.7, 321.6, 434.3, 477.9, 432.4, 313.0, 176.6, 78.3, 24.8, 5.9], "largest_force_left_eV_per_A": 0.06}}, "top": {"r²SCAN+rVV10": {"a_A": 3.084, "c_A": 4.517, "c_over_a": 1.465, "mean_u": 0.4995, "least_and_most_buckling_of_a_column_A": [0.0, 0.01], "volume_per_cation_site_A3": 18.6, "by_element": {"Al": {"coordination": 3.3, "bond_A": 1.787, "bader_charge_e": 2.52}, "Mg": {"coordination": 3.6, "bond_A": 1.913, "bader_charge_e": 1.69}, "Ti": {"coordination": 3.7, "bond_A": 1.858, "bader_charge_e": 2.04}, "N": {"coordination": 3.3, "bond_A": 1.801, "bader_charge_e": -2.42}}, "mean_stress_in_the_plane_GPa": -46.6}, "gap_eV": {"r²SCAN+rVV10": 1.4, "HSE06": 2.29}}}}, "lowest_free_path_found": {"search": "PET-MAD relaxed 10 paths, towards 1 reversed state. The one that was kept, by its r²SCAN+rVV10 top, began as the route by the layered hexagonal structure, taken by single columns. It has 21 high summits in PET-MAD, of which r²SCAN+rVV10 refined 2.", "barrier_meV_per_formula_unit": {"r²SCAN+rVV10": 88.0, "r²SCAN": 83.8, "PBEsol": 86.3, "LDA": 90.1, "HSE06": 84.0}, "r²SCAN+rVV10": {"barrier_eV_per_cell": 4.22, "barrier_over_the_lowest_uniform_one": 0.18, "columns_at_the_top": {"under a fifth of the way": 5, "on their way": 1, "over four fifths of the way": 18}}, "top": {"r²SCAN+rVV10": {"a_A": 3.084, "c_A": 5.148, "c_over_a": 1.669, "mean_u": 0.5663, "least_and_most_buckling_of_a_column_A": [-0.7, 0.71], "volume_per_cation_site_A3": 21.2, "by_element": {"Al": {"coordination": 3.9, "bond_A": 1.865, "bader_charge_e": 2.5}, "Mg": {"coordination": 3.8, "bond_A": 2.01, "bader_charge_e": 1.69}, "Ti": {"coordination": 3.9, "bond_A": 1.907, "bader_charge_e": 2.04}, "N": {"coordination": 3.9, "bond_A": 1.876, "bader_charge_e": -2.4}}, "mean_stress_in_the_plane_GPa": -10.2}, "gap_eV": {"r²SCAN+rVV10": 2.29, "HSE06": 3.19}}}, "changes": {"from": "AlN with Mg on 8.33% of the cation sites and Ti on 8.33% of the cation sites, as a (0001) film at 0% biaxial strain", "the barrier to uniform reversal by the layered hexagonal structure, in meV per formula unit": {"r²SCAN+rVV10": 158.9, "r²SCAN": 155.6, "PBEsol": 155.0, "LDA": 162.0, "HSE06": 156.2, "methods_agree_on_the_sign": "yes"}, "the barrier on the lowest free path found, in meV per formula unit": {"r²SCAN+rVV10": 8.1, "r²SCAN": 7.4, "PBEsol": 9.1, "LDA": 9.7, "HSE06": 7.8, "methods_agree_on_the_sign": "yes"}, "the polarisation that reverses by the layered hexagonal structure, in μC/cm²": {"r²SCAN+rVV10": 10.4, "r²SCAN": 10.2, "PBEsol": 10.8, "LDA": 11.1, "methods_agree_on_the_sign": "yes"}}, "r²SCAN+rVV10_structure_at_the_top_by_the_layered_hexagonal_structure": {"cell_A": [[9.252, 0.0, 0.0], [0.0, 10.684, 0.0], [0.0, 0.0, 9.034]], "fractional_positions": {"Al": "0.0043 0.9999 0.9735; 0.1681 0.2459 0.9724; 0.0005 0.1647 0.2194; 0.1670 0.4135 0.2107; 0.9948 0.9997 0.4662; 0.1625 0.2488 0.4669; 0.9996 0.1651 0.7202; 0.1624 0.4108 0.7270; 0.0014 0.5006 0.9649; 0.1672 0.7545 0.9492; 0.0027 0.6685 0.2191; 0.1673 0.9195 0.2343; 0.9973 0.5008 0.4748; 0.1641 0.7506 0.4895; 0.9995 0.6657 0.7209; 0.1648 0.9222 0.7059; 0.3311 0.0006 0.9720; 0.4957 0.2490 0.9561; 0.3343 0.1675 0.2347; 0.4963 0.4109 0.2106; 0.5047 0.2480 0.4826; 0.3310 0.1642 0.7052; 0.3322 0.4996 0.9513; 0.4994 0.7508 0.9474; 0.4995 0.9230 0.2200; 0.5040 0.7522 0.4926; 0.5014 0.9230 0.7198; 0.8350 0.2514 0.9603; 0.6632 0.1657 0.2040; 0.6701 0.0004 0.4675; 0.8308 0.2476 0.4793; 0.6678 0.1630 0.7341; 0.8363 0.4155 0.7203; 0.6657 0.4997 0.9500; 0.8363 0.7481 0.9630; 0.8338 0.9193 0.2048; 0.6682 0.5001 0.4906; 0.8348 0.7531 0.4776; 0.6720 0.6698 0.7202; 0.8348 0.9184 0.7348", "Mg": "0.3357 0.9999 0.4679; 0.5016 0.4131 0.7271; 0.3330 0.6698 0.7225; 0.6649 0.9991 0.9714", "Ti": "0.3311 0.6672 0.2156; 0.3326 0.4971 0.4868; 0.8329 0.4145 0.2201; 0.6668 0.6685 0.2205", "N": "0.0002 0.0005 0.2192; 0.1652 0.2491 0.2200; 0.9968 0.1666 0.4675; 0.1587 0.4151 0.4656; 0.9984 0.0019 0.7200; 0.1639 0.2476 0.7188; 0.9990 0.1674 0.9716; 0.1666 0.4149 0.9712; 0.0045 0.5021 0.2186; 0.1646 0.7531 0.2205; 0.9989 0.6653 0.4682; 0.1568 0.9134 0.4677; 0.0001 0.4991 0.7208; 0.1574 0.7560 0.7180; 0.0036 0.6654 0.9710; 0.1667 0.9167 0.9723; 0.3316 0.0027 0.2177; 0.4997 0.2483 0.2199; 0.3325 0.1779 0.4704; 0.5061 0.4160 0.4636; 0.3319 0.9992 0.7225; 0.5006 0.2393 0.7186; 0.3323 0.1667 0.9693; 0.4985 0.4184 0.9731; 0.3316 0.4953 0.2252; 0.5001 0.7554 0.2204; 0.3349 0.6706 0.4629; 0.5103 0.9123 0.4658; 0.3232 0.4954 0.7106; 0.5105 0.7545 0.7196; 0.3325 0.6651 0.9754; 0.4902 0.9112 0.9733; 0.6687 0.0010 0.2212; 0.8330 0.2464 0.2181; 0.6687 0.1664 0.4679; 0.8327 0.4156 0.4652; 0.6707 0.9994 0.7165; 0.8339 0.2511 0.7214; 0.6673 0.1771 0.9691; 0.8339 0.4191 0.9749; 0.6604 0.4970 0.2200; 0.8379 0.7517 0.2187; 0.6692 0.6651 0.4652; 0.8335 0.9153 0.4675; 0.6769 0.5049 0.7207; 0.8361 0.7508 0.7216; 0.6667 0.6659 0.9751; 0.8432 0.9115 0.9712"}}, "run_times": ["one route's r²SCAN+rVV10 relaxations and elastic bands in our DFT code, with starts and steps from PET-MAD (96 atoms): 605 s on 8 vCPUs (AMD EPYC 9755).", "a search for paths with PET-MAD, and its r²SCAN+rVV10 saddles in our DFT code, 2 runs (96 atoms): 1,942 to 6,206 s each on 16 vCPUs (AMD EPYC 9755, Intel Xeon 6975P-C).", "r²SCAN+rVV10 single points in our DFT code, with a search for lower electronic states and Bader charges (96 atoms): 340 s on 8 vCPUs (AMD EPYC 9755).", "the phases, bands and saddle relaxed again in r²SCAN, in our DFT code, with steps from PET-MAD (96 atoms): 421 s on 8 vCPUs (AMD EPYC 9755).", "r²SCAN single points in our DFT code, with a search for lower electronic states (96 atoms): 187 s on 8 vCPUs (AMD EPYC 9755).", "the phases, bands and saddle relaxed again in PBEsol, in our DFT code, with steps from PET-MAD (96 atoms): 276 s on 8 vCPUs (AMD EPYC 9755).", "PBEsol single points in our DFT code, with a search for lower electronic states (96 atoms): 47 s on 8 vCPUs (AMD EPYC 9755).", "the phases, bands and saddle relaxed again in LDA, in our DFT code, with steps from PET-MAD (96 atoms): 339 s on 8 vCPUs (AMD EPYC 9755).", "LDA single points in our DFT code, with a search for lower electronic states (96 atoms): 48 s on 8 vCPUs (AMD EPYC 9755).", "HSE06 single points in our DFT code, with a search for lower electronic states (96 atoms): 26 s on one H100.", "r²SCAN+rVV10 single points in our DFT code, with a search for lower electronic states and Berry phases (96 atoms): 321 s on 8 vCPUs (AMD EPYC 9755).", "r²SCAN single points in our DFT code, with a search for lower electronic states and Berry phases (96 atoms): 363 s on 8 vCPUs (AMD EPYC 9755).", "PBEsol single points in our DFT code, with a search for lower electronic states and Berry phases (96 atoms): 80 s on 8 vCPUs (AMD EPYC 9755).", "LDA single points in our DFT code, with a search for lower electronic states and Berry phases (96 atoms): 74 s on 8 vCPUs (AMD EPYC 9755)."]}